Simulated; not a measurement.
{"formula": "Zn5Se4S", "space_group": "P3m1", "property": "band gap under pressure", "method": {"name": "r²SCAN, from cells of slightly less and more volume with the shape and atoms relaxed, at 0 K", "program": "dft", "known_error": "In our tests of r²SCAN on nine mostly stiff crystals without moments, the gap's dE/d ln V was on average 1.0 eV from the measured one and its dE/dP 7 meV per GPa, though a soft crystal's error per GPa can be many times that."}, "notes": ["The remaining notes are on the crystal's structure and ground state.", "The gap in r²SCAN is typically 20 to 30% too narrow, by our tests."], "values": {"gap_slope_with_pressure_meV_per_GPa": 57.5, "gap_slope_with_log_volume_eV": -3.86, "least_direct_gap_slope_with_log_volume_eV": -3.86, "hydrostatic_bulk_modulus_GPa": 67.1}, "structure": {"cell": {"a": 3.962, "c": 32.532}, "sites": [["Zn", "1a", 0, 0, 0], ["Zn", "1a", 0, 0, 0.1954], ["Zn", "1a", 0, 0, 0.3905], ["Zn", "1a", 0, 0, 0.5936], ["Zn", "1a", 0, 0, 0.7967], ["Zn", "1b", "1/3", "2/3", 0.0934], ["Zn", "1b", "1/3", "2/3", 0.2888], ["Zn", "1b", "1/3", "2/3", 0.4921], ["Zn", "1b", "1/3", "2/3", 0.6952], ["Zn", "1b", "1/3", "2/3", 0.8982], ["Se", "1a", 0, 0, 0.1197], ["Se", "1a", 0, 0, 0.3151], ["Se", "1a", 0, 0, 0.5182], ["Se", "1a", 0, 0, 0.7213], ["Se", "1a", 0, 0, 0.9243], ["Se", "1b", "1/3", "2/3", 0.4166], ["Se", "1b", "1/3", "2/3", 0.6197], ["Se", "1b", "1/3", "2/3", 0.8228], ["S", "1b", "1/3", "2/3", 0.0215], ["S", "1b", "1/3", "2/3", 0.2169]], "relaxed_in": "r²SCAN", "starting_structure": "a calculated one from the Alexandria database"}, "ground_state": {"method": "r²SCAN", "program": "dft", "energy_above_hull_meV_per_atom": 12, "band_gap_eV": 1.92, "magnetic_order": "none"}, "notes_on_the_results": {"notes": ["With 2% less and more volume (steps of 0.02 in ln V), and the shape and atoms relaxed, the pressure changes by +1.40 and −1.28 GPa, which is a bulk modulus of 67.1 GPa. Each 1% of volume changes a by 0.35% and c by 0.31%.", "The r²SCAN gap changes by +77 meV when squeezed and by −77 meV when stretched, so dE/d ln V is −3.86 eV and dE/dP is 57.5 meV per GPa.", "The gap stays direct, so the least direct gap has nearly the same slope."]}, "run_times": {"this_property": ["r²SCAN relaxation in a fixed cell, 5 runs (20 atoms, 144 k-points): from 26 s (1 step) to 69 s (5 steps) on 16 vCPUs (AMD EPYC), summing to 3.4 min.", "r²SCAN single point with band energies, 2 runs (20 atoms, 36 k-points, bands at 19 k-points): 42 s each on 4 vCPUs (AMD EPYC).", "r²SCAN single point with band energies (20 atoms, 36 k-points, bands at 19 k-points): 14 s on 16 vCPUs (AMD EPYC).", "Together these used 63 vCPU-minutes."]}}